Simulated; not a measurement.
{"material": "amorphous Si₅₈Al₃₆B₆ oxide", "family": "silicate glasses and oxynitrides", "design": {"base": "Si", "second": "Al", "second_percent": 36, "third": "B", "third_percent": 6, "fourth": null, "fourth_percent": 0, "nitrogen": 0}, "nominal_atomic_percent": {"Al": 12.9, "B": 2.15, "O": 64.16, "Si": 20.79}, "method": "One cell of this glass, which learned potentials quenched from the melt and DFT then relaxed. One cell's values scatter about the glass's. Springs kept the hot anions from pairing. So fast a quench leaves more disorder than a real glass has, and the composition may really crystallise or unmix. VASP then calculated the cells in r²SCAN+rVV10 at one k-point, without spin. A cell counts as relaxed if no force is over 0.15 eV/Å. A learned potential proposes how the ions follow a strain or a field, and directions in which it slides are pinned. That can leave one cell's modulus a fifth too high. The moduli are Voigt's averages, an upper bound. Neighbours are counted within 1.32 times the cation's usual distance to its three nearest anions, and their means are over the cations. The mean bond length averages each kind of bond's median. The formation energy is from the elements' crystals and molecules, whose runs had their own cutoff and k-meshes, with no correction. The electrons' responses are plain r²SCAN's. The spectrum is of independent electrons on a finer mesh, with the empty bands raised by HSE06's shift. Tauc's line is fitted where α is 30,000 to 200,000 per cm, and no gap is given where it ends well below the cells' lowest transitions. The index is at 633 nm, from ε∞ in a finite field, with that spectrum's dispersion.", "check_against_measurements": {"summary": "Against measurements on dense films and bulk glasses of oxides and oxynitrides, this method's mean error, and its root-mean-square error in a change, were: density 1% low and 5% (45 cases); Young's modulus 18% low and 21% (29 cases); index 1% high and 3% (34 cases); dielectric constant κ 3% low and 37% (76 cases); Tauc gap 13% low and 23% (31 cases, and 1 with no value). Over amorphous materials of all sorts, they were 1% high and 2% for 50 bond lengths, and 1% high and 13% for 53 coordination numbers. No formation energy or thermal conductivity was compared.", "properties": {"density": {"bar": "met", "least_change_taken_as_resolved": "12%"}, "Young's modulus": {"bar": "missed, with an error in a change of 21% (23% among films), against a bar of 11% and 64% for predicting no change", "least_change_taken_as_resolved": "26%"}, "refractive index": {"bar": "missed, with an error in a change of 4.1% among films, against a bar of 3.5% and 19% for predicting no change", "least_change_taken_as_resolved": "7%"}, "dielectric constant κ": {"bar": "missed, with an error in a change of 37% (45% among films), against a bar of 15% and 90% for predicting no change", "least_change_taken_as_resolved": "57%"}, "Tauc gap": {"bar": "missed, with an error in a change of 23%, against a bar of 9% and 39% for predicting no change", "least_change_taken_as_resolved": "26%"}, "mean bond length": {"bar": "missed, with an error in a change of 2.7% among films, against a bar of 2% and 22% for predicting no change", "least_change_taken_as_resolved": "4%"}, "mean coordination number": {"bar": "missed, with an error in a change of 13% (15% among films), against a bar of 10% and 69% for predicting no change", "least_change_taken_as_resolved": "17%"}}}, "atoms_in_the_cell": {"Al": 12, "B": 2, "O": 63, "Si": 21}, "density_g_per_cm3": 2.371, "mean_coordination": 4.029, "mean_bond_length_angstrom": 1.673, "formation_energy_ev_per_atom": -2.972, "static_dielectric_constant": 4.509, "refractive_index": 1.505, "tauc_gap_ev": 6.693, "electronic_dielectric_constant": 2.238, "hse06_gap_between_levels_at_gamma_ev": 6.194, "failures": ["It gave no elastic constants. They came out unstable, which this method's noise can cause."], "structure_from_the_learned_potential": {"cubic_cell_side_angstrom": 11.083, "positions_angstrom": {"Al": [[8.799, 3.7, 7.007], [0.356, 3.432, 5.011], [8.392, 3.968, 4.412], [6.834, 8.44, 3.169], [2.018, 2.228, 7.186], [9.386, 6.336, 0.069], [5.62, 7.299, 0.202], [9.247, 4.103, 9.676], [3.397, 0.856, 0.977], [10.237, 1.598, 9.289], [7.754, 8.176, 6.287], [1.431, 5.109, 7.684]], "B": [[7.416, 4.359, 0.286], [0.074, 0.263, 7.491]], "O": [[8.609, 9.68, 6.242], [2.314, 1.329, 5.731], [5.769, 9.054, 11.074], [4.437, 7.837, 6.498], [2.95, 1.338, 10.458], [8.701, 2.448, 3.641], [7.375, 0.364, 7.914], [5.156, 0.625, 0.944], [0.89, 3.703, 3.419], [10.298, 7.225, 1.151], [4.659, 3.868, 5.377], [1.609, 8.252, 0.542], [5.462, 5.956, 10.11], [9.567, 7.638, 8.571], [8.838, 1.193, 5.938], [8.531, 8.56, 3.37], [8.233, 9.628, 9.748], [7.33, 3.788, 5.928], [10.617, 5.417, 10.214], [1.573, 10.394, 4.095], [4.003, 9.613, 4.613], [5.067, 0.822, 8.964], [7.084, 8.055, 7.927], [9.422, 10.969, 3.663], [8.744, 4.663, 0.399], [3.273, 6.009, 4.825], [5.367, 10.342, 6.717], [2.51, 8.215, 2.946], [10.704, 3.026, 10.273], [8.027, 5.227, 3.339], [6.425, 8.468, 5.02], [8.805, 6.804, 6.134], [11.067, 1.568, 4.712], [9.147, 2.711, 8.401], [3.353, 4.138, 2.93], [9.807, 3.935, 5.535], [1.458, 4.128, 0.873], [6.623, 7.058, 1.932], [2.441, 1.884, 2.019], [7.173, 3.963, 10.061], [10.919, 9.389, 2.293], [3.392, 2.514, 8.068], [6.5, 4.519, 1.255], [9.482, 0.75, 10.564], [1.26, 3.678, 6.521], [0.447, 10.697, 6.388], [5.725, 4.319, 7.872], [5.719, 1.878, 6.631], [1.646, 4.353, 9.235], [5.881, 9.697, 2.543], [8.607, 10.127, 1.276], [4.048, 7.307, 0.994], [5.477, 5.446, 3.561], [9.917, 0.075, 8.05], [2.753, 6.132, 7.376], [7.931, 7.094, 10.448], [0.7, 1.317, 8.124], [3.523, 9.959, 1.222], [2.046, 8.136, 5.541], [0.066, 6.016, 7.191], [10.6, 9.454, 10.776], [4.699, 3.319, 10.096], [8.9, 5.102, 8.124]], "Si": [[5.756, 3.475, 6.484], [9.666, 6.462, 7.453], [2.5, 9.067, 4.29], [0.714, 4.251, 10.521], [0.078, 8.547, 0.915], [9.405, 1.257, 4.407], [1.164, 0.42, 5.147], [5.044, 9.112, 5.733], [4.004, 1.986, 9.449], [2.961, 8.372, 1.399], [5.812, 0.56, 7.576], [8.607, 11.042, 7.001], [2.016, 3.426, 2.283], [9.369, 9.709, 2.658], [9.201, 10.3, 10.853], [6.688, 5.532, 2.533], [8.1, 8.128, 9.17], [3.095, 6.998, 6.112], [5.286, 10.111, 1.112], [4.122, 4.83, 4.157], [5.632, 4.495, 9.503]]}}, "structure_relaxed_by_dft": {"cubic_cell_side_angstrom": 11.082, "positions_angstrom": {"Al": [[8.792, 3.707, 7.006], [0.354, 3.445, 5.013], [8.396, 3.976, 4.41], [6.824, 8.431, 3.173], [2.025, 2.233, 7.186], [9.397, 6.323, 0.082], [5.624, 7.303, 0.207], [9.251, 4.1, 9.666], [3.391, 0.848, 0.986], [10.242, 1.597, 9.276], [7.739, 8.165, 6.289], [1.434, 5.107, 7.677]], "B": [[7.417, 4.342, 0.292], [0.081, 0.257, 7.48]], "O": [[8.591, 9.669, 6.249], [2.323, 1.332, 5.733], [5.777, 9.055, 11.077], [4.431, 7.846, 6.495], [2.946, 1.332, 10.464], [8.703, 2.458, 3.638], [7.378, 0.367, 7.923], [5.15, 0.63, 0.949], [0.884, 3.709, 3.422], [10.304, 7.202, 1.18], [4.654, 3.876, 5.382], [1.606, 8.25, 0.542], [5.477, 5.954, 10.121], [9.572, 7.647, 8.554], [8.842, 1.186, 5.935], [8.52, 8.556, 3.365], [8.228, 9.625, 9.746], [7.33, 3.796, 5.922], [10.624, 5.42, 10.217], [1.579, 10.41, 4.077], [3.999, 9.621, 4.613], [5.062, 0.816, 8.97], [7.081, 8.043, 7.934], [9.422, 10.969, 3.664], [8.742, 4.659, 0.396], [3.273, 6.023, 4.823], [5.369, 10.35, 6.714], [2.516, 8.219, 2.946], [10.705, 3.026, 10.261], [8.025, 5.239, 3.341], [6.417, 8.463, 5.017], [8.788, 6.792, 6.13], [11.068, 1.58, 4.712], [9.15, 2.711, 8.39], [3.348, 4.134, 2.938], [9.803, 3.934, 5.541], [1.46, 4.12, 0.872], [6.617, 7.054, 1.923], [2.434, 1.874, 2.032], [7.174, 3.953, 10.059], [10.913, 9.388, 2.293], [3.397, 2.518, 8.073], [6.501, 4.5, 1.266], [9.509, 0.741, 10.556], [1.266, 3.68, 6.516], [0.449, 10.698, 6.37], [5.734, 4.325, 7.874], [5.726, 1.885, 6.638], [1.647, 4.351, 9.228], [5.876, 9.688, 2.546], [8.602, 10.131, 1.275], [4.052, 7.316, 0.994], [5.47, 5.454, 3.555], [9.919, 0.073, 8.041], [2.749, 6.139, 7.379], [7.956, 7.092, 10.454], [0.703, 1.323, 8.113], [3.52, 9.963, 1.219], [2.038, 8.148, 5.54], [0.064, 6.004, 7.181], [10.584, 9.423, 10.778], [4.703, 3.316, 10.104], [8.896, 5.106, 8.127]], "Si": [[5.757, 3.481, 6.482], [9.664, 6.461, 7.443], [2.495, 9.077, 4.288], [0.718, 4.248, 10.518], [0.074, 8.53, 0.924], [9.406, 1.263, 4.403], [1.17, 0.431, 5.137], [5.042, 9.121, 5.732], [4.002, 1.983, 9.456], [2.959, 8.377, 1.397], [5.817, 0.565, 7.581], [8.605, 11.037, 7.002], [2.012, 3.421, 2.287], [9.362, 9.71, 2.66], [9.201, 10.296, 10.848], [6.683, 5.531, 2.532], [8.108, 8.122, 9.17], [3.088, 7.007, 6.113], [5.289, 10.114, 1.114], [4.118, 4.835, 4.16], [5.637, 4.492, 9.505]]}}, "run_times": ["melt and quench on the learned potential PET-MAD-S 1.6 (with VASP's single points, to correct its pressure), 5 runs (98 to 103 atoms): 2,875 to 6,053 s each on 4 vCPUs (AMD EPYC, Intel Xeon).", "r²SCAN+rVV10 relaxation in VASP, 6 runs (98 to 103 atoms): 141 to 399 s each on 16 vCPUs (AMD EPYC, Intel Xeon).", "r²SCAN response to a field in VASP, 4 runs (98 to 103 atoms): 783 to 1,101 s each on 16 vCPUs (AMD EPYC, Intel Xeon).", "r²SCAN+rVV10 force constants in VASP, 4 runs (98 to 103 atoms): 411 to 746 s each on 16 vCPUs (AMD EPYC, Intel Xeon).", "r²SCAN+rVV10 elastic constants in VASP, with no result: 600 s on 16 vCPUs (Intel Xeon).", "HSE06 levels in VASP, 4 runs (98 to 103 atoms): 91 to 168 s each on 16 vCPUs (AMD EPYC, Intel Xeon).", "r²SCAN optical spectrum in VASP, 4 runs (98 to 103 atoms): 419 to 821 s each on 16 vCPUs (AMD EPYC, Intel Xeon).", "r²SCAN response to a field in VASP (again, by damped steps, as the Born charges had missed their sum rule) (103 atoms): 1,517 s on 16 vCPUs (AMD EPYC).", "r²SCAN+rVV10 elastic constants in VASP, 5 runs (98 to 103 atoms): 544 to 1,048 s each on 16 vCPUs (AMD EPYC).", "melt and quench on the learned potential PET-MAD-S 1.6 (103 atoms): 10,898 s on 4 vCPUs (AMD EPYC)."]}